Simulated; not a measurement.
{"formula": "AgIn2Ga5", "space_group": "P2_1/m", "property": "relaxed structure and formation energy", "method": {"name": "r²SCAN", "program": "dft", "known_error": "On alloys and other crystals with few anions or none in our tests, it missed measured formation enthalpies by 0.05 eV per atom and volumes by 1.5% on average. Its competing phases and elements may have used any of our builds. Put on one zero, their energies agreed within 0.13 meV per atom in nine of ten, but about one magnetic run in fifty ended in another state."}, "notes": ["The hull is built from a list of measured and predicted phases of these elements, in the same method. Most of those were relaxed by a learned potential and then loosely by DFT, which in a few left the potential's cell as it was.", "In our tests the cohesive energies of 22 transition metals missed by 0.4 eV per atom on average, and a compound carries its elements' errors in proportion.", "The states at the Fermi level are averaged over about 0.1 eV.", "A label such as In1 counts that element's sites, in the structure's order.", "The formation energy is relative to fcc Ag, tetragonal In and α-Ga.", "Our list of phases has no other structure of this formula, so none was compared."], "values": {"formation_energy_eV_per_atom": 0.075, "energy_above_hull_meV_per_atom": 100, "cohesive_energy_eV_per_atom": 2.66, "band_gap_eV": 0.0, "states_at_fermi_level_per_eV_per_atom": 0.4, "unenhanced_sommerfeld_coefficient_mJ_per_K2_per_mol_of_atoms": 0.94, "density_g_per_cm3": 6.98, "volume_Å3_per_atom": 20.39, "magnetic_order": "none", "dimensions_of_bonding": 3, "is_polar": false, "nearest_neighbours_Å": {"Ag–Ga": 2.56, "Ga–Ga": 2.63, "In–Ga": 2.96}, "neighbours": {"Ag": "3 Ga (1 at 2.56 and 2 at 2.71 Å) and 6 In at 3.04 to 3.23 Å", "In1": "6 Ga (2 at 3.14, 2 at 3.18 and 2 at 3.48 Å) and 4 Ag (2 at 3.21 and 2 at 3.23 Å)", "In2": "11 Ga at 2.96 to 3.52 Å and 2 Ag at 3.04 and 3.06 Å", "Ga1": "1 Ag at 2.56 Å, 6 Ga (2 at 2.79 and 4 at 2.80 Å) and 1 In at 3.47 Å", "Ga2": "6 Ga at 2.63 to 2.80 Å and 4 In at 3.18 to 3.52 Å [2 more Ga at 3.44 Å]", "Ga3": "4 Ga at 2.63 to 2.79 Å, 1 Ag at 2.71 Å and 4 In (2 at 2.96, 1 at 3.14 and 1 at 3.18 Å)"}, "shortest_distances_of_other_pairs_Å": {"In–In": 3.81}, "lowest_mixture_of_other_formulas": [{"formula": "Ga", "share_of_atoms": 0.625}, {"formula": "AgIn2", "space_group": "Fm-3m", "share_of_atoms": 0.375, "formation_energy_eV_per_atom": -0.066, "structure_is_by_analogy": true}], "energy_above_that_mixture_meV_per_atom": 100}, "structure": {"cell": {"a": 4.064, "b": 9.656, "c": 8.541, "beta": 103.25}, "sites": [["Ag", "2e", 0.4577, 0.25, 0.9202], ["In", "2a", 0, 0, 0], ["In", "2e", 0.8221, 0.25, 0.6459], ["Ga", "2e", 0.6199, 0.25, 0.2285], ["Ga", "4f", 0.2002, 0.1129, 0.3969], ["Ga", "4f", 0.3532, 0.0342, 0.7116]], "relaxed_in": "r²SCAN", "before_relaxation": {"source": "a calculated one from the Alexandria database", "space_group": "P2_1/m", "cell": {"a": 4.187, "b": 9.798, "c": 8.39, "beta": 98.39}, "sites": [["Ag", "2e", 0.4164, 0.25, 0.9215], ["In", "2a", 0, 0, 0], ["In", "2e", 0.8106, 0.25, 0.6436], ["Ga", "2e", 0.6588, 0.25, 0.2264], ["Ga", "4f", 0.2011, 0.1097, 0.3961], ["Ga", "4f", 0.3385, 0.0343, 0.7129]]}}, "notes_on_the_results": {"notes": ["DFT reaches this structure both by itself and after a learned potential has taken the relaxation's first steps. No distortion of lower symmetry was looked for, except any that an order of spins or orbitals brings, so the crystal may be unstable against one.", "The AgIn₂ in the mixture lies 19 meV per atom below a measured form, which is in space group I4/mcm (COD 1509415).", "No moments survive from a start with parallel spins."]}, "run_times": {"relaxation_and_ground_state": ["The learned potential PET-MAD, first guess at the structure, which DFT may not use (16 atoms): 15 s on 4 vCPUs (AMD EPYC).", "r²SCAN single point, 3 runs (16 atoms): from 16 s (108 k-points, light settings) to 28 s (36 k-points, spin-polarised) on 4 vCPUs (AMD EPYC), summing to 71 s.", "r²SCAN single point, 5 runs (16 atoms): from 9 s (108 k-points, light settings) to 25 s (108 k-points, spin-polarised, light settings) on 16 vCPUs, summing to 82 s.", "r²SCAN relaxation, 6 runs (16 atoms): from 10 s (48 k-points, 5 steps) to 2.6 min (288 k-points, 12 steps) on 16 vCPUs, summing to 6.4 min.", "r²SCAN single point with band energies (16 atoms, 144 k-points, bands at 222 k-points): 25 s on 16 vCPUs (AMD EPYC).", "Together these used 2.3 vCPU-hours."]}}